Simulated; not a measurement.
{"series": "Ru(EtCp)2* → Ru(cyclo[C(CHCH3)CHCHCHCH])(EtCp)* + H* (EtCp is ethylcyclopentadienyl, C7H9) on RuAl(100)", "what_changes": "the layer that covers the face", "about": "These values are gathered from the members' own records, and the series may have further members that aren't given here. A pair of members is compared in the methods that have both. The methods disagree on it if two put it in opposite orders, each by more than any stated margin, and it's otherwise too close to tell if one is within that margin. Signs are counted likewise. A percentage is null where the mean size is within the margin. Agreement between methods doesn't show that they're right.", "quantities": [{"quantity": "the top above the free molecule, in eV", "methods_and_checks": ["Plane-wave PAW DFT. rev-vdW-DF2 made the structures and vibrations, from starts that learned potentials proposed, and r²SCAN+rVV10, optB88-vdW and RPBE are single points on those structures. optB88-vdW is close kin to rev-vdW-DF2, so their agreement shows little. RPBE has no dispersion, so it binds large fragments too weakly, to the slab and to each other. A star marks what is adsorbed. Energies are electronic, with no zero-point energy unless they say so. PET-MAD ran with D3 dispersion. A covered cell keeps its whole layer, and no barrier to getting through that is counted. Against 15 barriers of small molecules on Ru, Rh, Ir and NiAl, derived from measurements (three are those of functionals that match molecular beams, one of them RPBE), the mean absolute error was 0.41 eV (46% of the mean size) in rev-vdW-DF2, 0.50 (55%) in r²SCAN+rVV10, 0.35 (39%) in optB88-vdW and 0.16 (18%) in RPBE. On average rev-vdW-DF2 put the 7 from the gas 0.56 eV (77%) too low, the 5 splittings on the surface 0.29 eV (31%) too low and the 3 recombinations 0.28 eV (22%) too high. In rev-vdW-DF2, 29 differences between them of over 0.2 eV (0.87 on average) were 58% off, and 86% had the right sign. So rev-vdW-DF2 missed our pass mark (0.2 eV and 25%, with differences under 50% off and 85% right in sign). RPBE met it. Trends between faces are barely tested. No measured case had a halogen, a precursor or a large ligand, or was on Mo or a silicide. That check is of clean faces. Among spectators only two values were checked, water's binding among O on Ru and CO's barrier to burning among O on Rh (with 0.44 of a layer, against the measured 0.5), and the mean absolute error was 0.18 eV (20% of the mean size) in rev-vdW-DF2, 0.33 (37%) in r²SCAN+rVV10, 0.18 (21%) in optB88-vdW and 0.27 (30%) in RPBE. These are too few for a pass."], "members": [{"member": "none", "rev-vdW-DF2": 0.44, "r²SCAN+rVV10": 0.44, "optB88-vdW": 0.39, "RPBE": 1.82}, {"member": "(EtCp)*, 2 in the cell, or 1.2 a nm² (EtCp is ethylcyclopentadienyl, C7H9)", "note": "Its own record lists doubts. ", "rev-vdW-DF2": 0.65, "r²SCAN+rVV10": 1.01, "optB88-vdW": 0.43, "RPBE": 2.8}, {"member": "(EtCp)*, 3 in the cell, or 1.9 a nm² (EtCp is ethylcyclopentadienyl, C7H9)", "note": "Its own record lists doubts. ", "rev-vdW-DF2": 0.78, "r²SCAN+rVV10": 1.17, "optB88-vdW": 0.51, "RPBE": 3.12}, {"member": "CH3CH(CH2)CH3*, 3 in the cell, or 1.9 a nm² (CH3CH(CH2)CH3 is isobutyl, C4H9)", "note": "Its own record lists doubts.", "rev-vdW-DF2": 0.09, "r²SCAN+rVV10": 0.11, "optB88-vdW": -0.07, "RPBE": 1.86}, {"member": "CH3*, 4 in the cell, or 2.5 a nm²", "note": "Its own record lists doubts.", "rev-vdW-DF2": 0.24, "r²SCAN+rVV10": 0.22, "optB88-vdW": 0.15, "RPBE": 1.95}, {"member": "C2H5*, 7 in the cell, or 4.3 a nm²", "rev-vdW-DF2": 1.06, "r²SCAN+rVV10": 0.98, "optB88-vdW": 0.89, "RPBE": 3.78}, {"member": "CH3*, 10 in the cell, or 6.2 a nm²", "r²SCAN+rVV10": 0.91, "optB88-vdW": 0.65, "RPBE": 2.96}, {"member": "H*, 22 in the cell, or 13.6 a nm²", "note": "Its own record lists doubts.", "rev-vdW-DF2": -0.47, "r²SCAN+rVV10": -0.18, "optB88-vdW": -0.72, "RPBE": 1.35}, {"member": "Al*, 24 in the cell, or 14.9 a nm²", "note": "On the lowest proposed path DFT couldn't converge this step's saddle, so the barrier is only an estimate, which may be too high or too low. Its own record lists doubts.", "r²SCAN+rVV10": 0.91, "optB88-vdW": 0.83, "RPBE": 2.12}, {"member": "Ru*, 36 in the cell, or 22.3 a nm²", "note": "Its own record lists doubts.", "rev-vdW-DF2": -5.24, "r²SCAN+rVV10": -5.19, "optB88-vdW": -5.0, "RPBE": -1.86}]}]}